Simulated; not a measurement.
{"formula": "Ba3Lu2O5S", "space_group": "P4/mmm", "property": "relaxed structure and formation energy", "method": {"name": "r²SCAN", "program": "dft", "known_error": "On oxides and halides in our tests, it missed measured formation enthalpies by 0.07 eV per atom and volumes by 1% on average. Its competing phases and elements may have used any of our builds. Put on one zero, their energies agreed within 0.13 meV per atom in nine of ten, but about one magnetic run in fifty ended in another state."}, "notes": ["A learned potential took the relaxation's first steps, and DFT finished it. No distortion of lower symmetry was looked for, except any that an order of spins or orbitals brings, so the crystal may be unstable against one.", "The hull is built from a list of measured and predicted phases of these elements, in the same method. Most of those were relaxed by a learned potential and then loosely by DFT, which in a few left the potential's cell as it was.", "A label such as Ba1 counts that element's sites, in the structure's order.", "Our list of phases has no other structure of this formula, so none was compared.", "The gap in r²SCAN is typically 20 to 30% too narrow, by our tests."], "values": {"formation_energy_eV_per_atom": -3.208, "energy_above_hull_meV_per_atom": 19, "cohesive_energy_eV_per_atom": 6.11, "band_gap_eV": 3.28, "gap_is_direct": true, "least_direct_gap_eV": 3.28, "density_g_per_cm3": 6.86, "volume_Å3_per_atom": 19.23, "magnetic_order": "none", "dimensions_of_bonding": 3, "is_polar": false, "nearest_neighbours_Å": {"Lu–O": 2.08, "Ba–O": 2.7, "Ba–S": 3.5}, "neighbours": {"Ba1": "12 O (4 at 3.05 and 8 at 3.19 Å) [BaO₁₂ cuboctahedron]", "Ba2": "4 O at 2.70 Å, 1 Ba at 3.44 Å and 4 S at 3.50 Å", "Lu": "5 O (1 at 2.08 and 4 at 2.17 Å), 8 Ba (4 at 3.59 and 4 at 3.69 Å) and 1 S at 3.62 Å [LuO₅S octahedron, uneven bonds, angles 83 to 97°]", "O1": "2 Lu at 2.08 Å (180° apart) and 4 Ba at 3.05 Å", "O2": "2 Lu at 2.17 Å (166° apart) and 4 Ba (2 at 2.70 and 2 at 3.19 Å)", "S": "8 Ba at 3.50 Å and 2 Lu at 3.62 Å"}, "lowest_mixture_of_other_formulas": [{"formula": "Ba3Lu4O9", "space_group": "R3", "share_of_atoms": 0.727, "formation_energy_eV_per_atom": -3.486, "structure_is_from": "the Materials Project"}, {"formula": "BaS", "space_group": "Fm-3m", "share_of_atoms": 0.182, "formation_energy_eV_per_atom": -2.428, "structure_is_from": "the Materials Project"}, {"formula": "BaO", "space_group": "Fm-3m", "share_of_atoms": 0.091, "formation_energy_eV_per_atom": -2.759, "structure_is_from": "the Materials Project"}], "energy_above_that_mixture_meV_per_atom": 19}, "structure": {"cell": {"a": 4.307, "c": 11.404}, "sites": [["Ba", "1a", 0, 0, 0], ["Ba", "2g", 0, 0, 0.3492], ["Lu", "2h", 0.5, 0.5, 0.1823], ["O", "1c", 0.5, 0.5, 0], ["O", "4i", 0, 0.5, 0.2059], ["S", "1d", 0.5, 0.5, 0.5]], "relaxed_in": "r²SCAN", "before_relaxation": {"source": "a calculated one, made by putting other elements into a structure from the Materials Project or the Crystallography Open Database and relaxing it with the learned potential PET-OMat", "space_group": "P4/mmm", "cell": {"a": 4.319, "c": 11.571}, "sites": [["Ba", "1a", 0, 0, 0], ["Ba", "2g", 0, 0, 0.3491], ["Lu", "2h", 0.5, 0.5, 0.1801], ["O", "1c", 0.5, 0.5, 0], ["O", "4i", 0, 0.5, 0.2043], ["S", "1d", 0.5, 0.5, 0.5]]}}, "notes_on_the_results": {"notes": ["Through its 12 O, Ba1 shares faces with 6 Ba and 8 Lu, and corners with 12 Ba. Through its 4 O and 4 S, Ba2 shares faces with 6 Ba and 4 Lu, edges with 4 Ba, and corners with 12 Ba and 4 Lu. Through its 5 O and 1 S, Lu shares faces with 8 Ba, and corners with 4 Ba and 6 Lu (Lu–O/S–Lu 166 to 180°).", "The formation energy is relative to bcc Ba, hcp Lu (ferromagnetic in r²SCAN, unlike the real metal; the moments lower that metal by about 25 meV per Lu atom), O₂ molecules and orthorhombic S₈.", "No moments survive from a start with parallel spins.", "The band gap is direct, at Γ."]}, "run_times": {"relaxation_and_ground_state": ["r²SCAN single point, 2 runs (11 atoms): 6 s (196 k-points) and 12 s (50 k-points, spin-polarised) on 4 vCPUs.", "r²SCAN relaxation (11 atoms, 50 k-points, 5 steps): 13 s on 4 vCPUs (Intel Xeon).", "r²SCAN single point with band energies, 2 runs (11 atoms, 50 k-points): 5 s (bands at 6 k-points) and 8 s (bands at 40 k-points) on 4 vCPUs (AMD EPYC).", "Together these used 2.9 vCPU-minutes."]}}